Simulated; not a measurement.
{"formula": "Cd0.938Rh0.062Se", "space_group": "P6_3mc", "property": "random alloy", "of": {"alloy": "Cd1-xRhxSe", "x": 0.062}, "method": {"name": "r²SCAN+rVV10 on a special quasirandom cell of 64 atoms, at 0 K and without the entropy of mixing; the gap is HSE06's without spin–orbit coupling, from that cell's highest filled level to its lowest empty one", "program": "The DFT code, and icet 4.0 for the arrangement", "known_error": "In our one test on a magnet of a 4d or 5d metal HSE06's gap was about 2 eV wider than the measured one, and in 44 magnetic insulators of 3d metals it missed by 0.7 eV on average."}, "notes": ["The gap is that of one small arrangement, whose outermost levels may lie on a few atoms, so it can differ in a larger cell.", "In our tests two codes' mixing energies differed by up to 1.3 meV per atom, which here would be 0.04 eV in the interaction parameter.", "Without a U, r²SCAN's gap in a compound with moments on an open d shell can be several times too narrow, or missing.", "HSE06 can hold up the moments of an open d shell, and open a false gap in a compound that is really a metal, or make a real gap far too wide.", "Spin–orbit coupling is left out, though it is strong on Rh, and can change or remove the moments, and with them the order and any gap.", "The cell holds only 2 Rh atoms, so it is a rough stand-in for a random alloy.", "The distances are means over each shared site's 4 nearest atoms.", "The formation energy is relative to hcp Cd, fcc Rh and trigonal Se."], "caution": "Some of these results are doubtful; see the notes after them.", "structure": {"cell": {"a": 4.293, "c": 7.022}, "sites": [[{"Cd": 0.938, "Rh": 0.062}, "2b", "1/3", "2/3", 0], ["Se", "2b", "1/3", "2/3", 0.3754]], "relaxed_in": "r²SCAN+rVV10", "starting_structure": "one between the relaxed CdSe and RhSe, both begun in the structure of CdSe, which is a measured one from the Crystallography Open Database"}, "values": {"band_gap_eV": 1.02, "mixing_energy_meV_per_atom": 40.0, "interaction_parameter_eV_per_shared_site": 1.366, "formation_energy_eV_per_atom": -0.65, "net_spin_moment_μB_per_atom": 0.06, "mean_sizes_of_spin_moments_in_atomic_spheres_μB": {"Rh": 1.13}, "density_g_per_cm3": 5.65, "volume_Å3_per_atom": 28.02, "volume_above_vegards_law_percent": 0.7, "mean_nearest_neighbour_distances_Å": {"Cd–Se": 2.64, "Rh–Se": 2.47}}, "ground_state": {"method": "r²SCAN+rVV10", "program": "dft", "energy_above_hull_meV_per_atom": 58}, "notes_on_the_results": {"notes": ["RhSe keeps this space group, but differs much from CdSe in its atoms' places or its cell's shape, and the mixing energy and Vegard's law are taken from that form.", "By a learned potential, RhSe would distort in this structure and gain 93 meV per atom. Its energy and volume leave that out, while the alloy's cell was free to distort, so the mixing energy may be too low, and the departure from Vegard's law may be the distortion's.", "Among measured and predicted phases the hull is of CdSe (P6_3mc), Rh2Se3 (Pbcn) and Rh, and lies 18 meV per atom below those end members.", "Neither end member was found to have moments, and the cell was started with parallel spins on Rh. Another cell, which was started without spin, gave a mixing energy of 47.7 meV per atom, at x = 0.0625. No other start was tried, so a lower state may exist.", "The structure is the supercell's average, in CdSe's symmetry, and the atoms lie up to 0.21 Å from its sites. A learned potential took the relaxation's first steps, and DFT finished it."]}, "run_times": {"this_property": ["r²SCAN+rVV10 single point, 2 runs (4 atoms): 6 s (486 k-points) and 10 s (108 k-points, spin-polarised) on 4 vCPUs (AMD EPYC).", "r²SCAN+rVV10 relaxation (4 atoms, 108 k-points, 5 steps): 6 s on 4 vCPUs (AMD EPYC 9R45).", "r²SCAN+rVV10 single point with band energies, 2 runs (4 atoms, 108 k-points): 7 s (bands at 3 k-points) and 12 s (bands at 64 k-points) on 4 vCPUs (Intel Xeon).", "The learned potential PET-MAD, first guess at the structure, which DFT may not use (4 atoms): 10 s on 4 vCPUs (AMD EPYC).", "r²SCAN+rVV10 single point, 11 runs: from 5 s (4 atoms, 500 k-points, light settings) to 17 s (8 atoms, 250 k-points, spin-polarised, light settings) on 4 vCPUs (Intel Xeon), summing to 2.1 min.", "r²SCAN+rVV10 single point, 2 runs (64 atoms, 4×4×4 k-mesh): 11 min and 27 min (spin-polarised) on 16 vCPUs (Intel Xeon).", "r²SCAN+rVV10 relaxation, 4 runs (4 atoms): from 13 s (256 k-points, 3 steps) to 49 s (196 k-points, spin-polarised, 13 steps) on 4 vCPUs (Intel Xeon), summing to 2.4 min.", "r²SCAN+rVV10 relaxation, 3 runs: from 17 s (4 atoms, 3,267 k-points, 8 steps) to 29 min (64 atoms, 3×3×3 k-mesh, spin-polarised, 5 steps) on 16 vCPUs, summing to 34 min.", "r²SCAN+rVV10 single point with band energies (4 atoms, 720 k-points, bands at 224 k-points): 22 s on 4 vCPUs (Intel Xeon).", "r²SCAN+rVV10 single point with band energies, 4 runs (64 atoms, 4×4×4 k-mesh, spin-polarised): from 11 min (bands at 23 k-points) to 26 min (bands at 15 k-points) on 16 vCPUs, summing to 80 min.", "The learned potential PET-OMat, relaxations of the shaken end members, with the choice of their supercell (64 atoms): 86 s on 4 vCPUs (AMD EPYC).", "icet and the learned potential PET-OMat, search for a special quasirandom structure, and its relaxation to start DFT from (64 atoms): 41 s on 4 vCPUs (AMD EPYC).", "HSE06 single point with band energies, with its SCF unconverged (64 atoms, 4 k-points, bands at 2 k-points, spin-polarised): 55 min on 32 vCPUs (Intel Xeon).", "HSE06 single point with band energies (64 atoms, 4 k-points, bands at 2 k-points, spin-polarised): 3.8 h on 32 vCPUs (Intel Xeon).", "Together these used 192 vCPU-hours.", "Its runs, timed or not, include those on its pure end members."]}}